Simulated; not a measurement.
{"film": "amorphous In–Ga oxide (In:Ga = 1:1)", "defect": "one added H", "method": "Plane-wave PAW DFT in VASP 6.6.1, with the potentials In_d, Ga_d_GW, Zn, O and H, at 450 eV, in a periodic amorphous cell of about 72 metal atoms, made self-consistent at the one k-point (¼, ¼, ¼). Each run begins with a rough one in PBEsol, which in a charged cell gives a BRMIX warning, as it starts from neutral atoms. Every run is a single point at a structure that r²SCAN relaxed in our DFT code, in a cell that a learned potential had quenched. A defect's structure is a minimum from a search about one site. It needn't be the lowest there, nor its charge the stable one. The cell has one defect for about 100 O, and a uniform background cancels any charge. Its O are matched to the perfect film's by the least movement, which also names any vacant site, and a distance from the defect is from the nearest of that site and its H. r²SCAN and LAK are meta-GGAs, and HSE06 is a screened hybrid. A quadrupole coupling, as NMR sees it, is C_Q = eQV_zz/h, where V_zz is the largest principal value in size of the electric field gradient at the nucleus, with the atoms at rest and no spin. η is that tensor's asymmetry, from 0 to 1, and near 1 the sign of C_Q means little. Q is 2.85783 for ²H, −25.58 for ¹⁷O, 772 for ¹¹⁵In, 107 for ⁷¹Ga and 122 for ⁶⁷Zn, in mb (Pyykkö, Mol. Phys. 116, 1328, 2018), the last good to 8%. The cores are frozen, so their polarisation is left out. The atoms described are any H, any hydroxyl's O, the nearest metal to any H on metal and, where electrons are trapped, the nearby metal or pair of metals whose spheres gain most s electrons in r²SCAN. Beside an H, those must also match the metals that hold the electrons in our DFT code. If that leaves no O or no metal, the most changed one is added, which is that within 4 Å whose 1s level the defect moves most, up or down. In, Ga and Zn count as bonded to O within 2.65, 2.35 and 2.5 Å, and to H within 2.45, 2.2 and 2.25, and H to O within 1.3.", "film's_making": "The film is modelled by 8 cubic, periodic and stoichiometric cells of 180 atoms, with no surface and no hydrogen of their own. A learned potential cooled each from a melt, at 10 K/ps from 1,900 to 700 K, at no pressure. r²SCAN relaxed the cells to zero pressure, though a cube keeps a shear stress of about 1 GPa, and aged them: it put a vacancy (neutral, and +2) or a proton at each O, or a hydride beside each metal atom, relaxed, undid that and relaxed again, and kept any form that was over 0.04 eV lower with no O–O or metal–metal bond. A wider search can still find lower ones. A sputtered or ALD film isn't made so, and its structure may differ.", "known_errors": "Against PySCF's r²SCAN with all electrons in 11 small molecules, the gradients at In, Ga and Zn were on average 10 to 12% too small with the usual potentials, and 2 to 4% with semicore ones, which free the next s and p shells. With either they were about 4% too small at O, and 3% too large at H. In four cells of amorphous InGaZnO₄, semicore potentials raised In's by 10%, Ga's by 9% and Zn's by 4%. No value here is corrected for that. In five defects' cells with the usual potentials, a cutoff of 600 eV or four k-points moved an element's in r²SCAN by under 1% on average. No larger cell was tried, and no second code has repeated a film.", "lab_check": "Against seven measured couplings of Zn, Ga and O in crystalline oxides and hydroxides, r²SCAN's median miss was 20%, which misses our bar of 15%, LAK's 20% and HSE06's 18%. r²SCAN's were 20 to 26% too small at three Ga, 43% at the one Zn, and up to 17% too large at three O. With semicore potentials, which we tried afterwards, its median miss was 18%. We found none at In or H, or in a film.", "series": "Quadrupole couplings: added H atoms in amorphous In–Ga oxide (In:Ga = 1:1)", "cell": {"name": "cell 6, site 109", "atoms_with_no_defect": "In36 Ga36 O108", "side_Å": 13.23, "film's_density_g/cm³": 6.02}, "charge": "−1", "hydrogen_is": "H on metal", "atoms_within_4_Å_of_the_defect_or_described_below,_by_their_numbers_in_this_cell,_xyz_in_Å": "H 180: 0.00 0.00 0.00; Ga 63: 0.84 1.55 -0.01; In 4: -1.13 -1.45 -0.30; O 109: 2.13 0.56 -0.89; O 174: -1.93 -0.61 1.51; O 74: -0.52 2.36 -1.07; O 170: 0.62 1.94 1.78; O 89: 0.04 -2.26 -1.89; O 118: -2.80 0.49 -0.83; In 14: -0.84 0.63 2.78; O 105: 0.66 -0.60 3.36; In 12: 2.06 -0.15 -2.96; O 77: -1.68 -3.17 0.85; In 8: -2.26 1.98 -2.15; O 171: -2.31 2.06 2.14; O 164: -2.77 -2.10 -1.58; O 163: 1.76 3.39 -0.49; Ga 48: 3.83 0.02 -0.54; In 34: -3.61 0.75 1.17", "about_this_form": ["This form came from a search for H on metal, which usually isn't the lowest at this charge: in r²SCAN a hydroxyl beside a metal–metal bond is often lower.", "The film doesn't go back once this defect is undone, so its changes include a lasting rearrangement."], "nuclei": [{"nucleus": "²H of atom 180", "is": "an H on metal", "neighbours_(and_how_many_O_each_metal_has)": "Ga at 1.76 Å (4 O), In at 1.86 Å (5 O); nearest O at 2.38 and 2.53 Å", "C_Q_MHz": {"r²SCAN": 0.081, "LAK": 0.084, "HSE06": 0.084}, "η": {"r²SCAN": 0.05, "LAK": 0.05, "HSE06": 0.05}}, {"nucleus": "¹⁷O of atom 77", "is": "the most changed O within 4 Å", "neighbours_(and_how_many_O_each_metal_has)": "Ga at 1.97 Å (5 O), In at 2.08 Å (5 O), In at 2.14 Å (5 O), In at 2.33 Å (7 O)", "from_the_defect_Å": 3.69, "in_the_perfect_film": "In at 2.09 Å (4 O), Ga at 2.10 Å (5 O), In at 2.14 Å (5 O), In at 2.26 Å (6 O)", "moved_from_there_Å": 0.2, "in_the_perfect_film_in_r²SCAN": {"C_Q_MHz": -2.09, "η": 0.98}, "C_Q_MHz": {"r²SCAN": 2.8, "LAK": 2.66, "HSE06": 2.91}, "η": {"r²SCAN": 0.63, "LAK": 0.62, "HSE06": 0.63}}, {"nucleus": "⁷¹Ga of atom 63", "is": "the nearest metal to an H on metal", "neighbours": "O at 1.84, 1.85, 1.90 and 2.11 Å; H at 1.76 Å; nearest metal Ga at 2.88 Å", "from_the_defect_Å": 1.76, "in_the_perfect_film": "O at 1.85, 1.85, 1.89 and 1.90 Å; nearest metal Ga at 3.00 Å", "moved_from_there_Å": 0.29, "in_the_perfect_film_in_r²SCAN": {"C_Q_MHz": -14.5, "η": 0.71}, "C_Q_MHz": {"r²SCAN": -17.2, "LAK": -17.4, "HSE06": -18.1}, "η": {"r²SCAN": 0.72, "LAK": 0.72, "HSE06": 0.74}}], "other_atoms_within_4_Å": {"columns": "the atom (and its neighbours), its distance from the defect in Å, C_Q in MHz in the perfect film in r²SCAN, the same here in r²SCAN, LAK and HSE06, and η here in r²SCAN", "rows": ["In 4 (5 O and 1 H, was 4 O) 1.86 329 306 302 321 0.21", "O 109 (InGa2) 2.38 6.69 6.54 6.18 6.74 0.31", "O 174 (In4, was In2Ga) 2.53 5.96 -1.22 -1.11 -1.27 0.95", "O 74 (InGa2) 2.64 5.54 5.23 4.79 5.49 0.29", "O 170 (InGa2) 2.70 -6.01 -5.95 -5.64 -6.14 0.87", "O 89 (In3) 2.95 -3.90 -3.91 -3.50 -4.18 0.86", "O 118 (In3Ga, was In2Ga) 2.96 4.35 3.04 2.85 3.18 0.48", "In 14 (6 O) 2.97 -241 247 246 259 0.71", "O 105 (In2Ga) 3.48 4.19 -4.32 -3.96 -4.52 0.94", "In 12 (6 O) 3.61 236 242 238 254 0.45", "In 8 (5 O) 3.69 232 244 241 257 0.73", "O 171 (In2Ga) 3.76 4.49 -3.54 -3.34 -3.68 0.83", "O 164 (In2Ga) 3.83 -3.09 -2.54 -2.38 -2.67 0.80", "O 163 (In2Ga2, was In2Ga) 3.85 2.73 -1.23 -1.25 -1.26 0.26", "Ga 48 (4 O) 3.87 26.3 25.7 25.5 26.4 0.68", "In 34 (6 O, was 5 O) 3.87 -86 155 155 162 0.59"]}, "run_times": ["r²SCAN ground state, with core levels and field gradients, in VASP, 2 runs (180 to 181 atoms): 664 to 1,013 s each on 16 vCPUs (AMD EPYC, Intel Xeon).", "LAK ground state, with core levels and field gradients, in VASP (181 atoms): 1,461 s on 16 vCPUs (Intel Xeon).", "HSE06 ground state, with core levels and field gradients, in VASP (181 atoms): 3,035 s on 16 vCPUs (AMD EPYC)."]}